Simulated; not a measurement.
{"formula": "LiSn", "space_group": "I4_1/amd", "property": "electric field gradients and quadrupole couplings", "method": {"name": "r²SCAN", "program": "dft", "known_error": "In our tests on 74 crystals, 83 quadrupole couplings of various elements lay typically 10% from the measured ones, and within 25% four times in five, though small ones can be far off."}, "notes": ["The gradients are for atoms at rest. Vzz is the tensor's principal value of largest size. A coupling is the size of eQVzz/h, for the isotope's tabulated quadrupole moment Q (Stone, IAEA, INDC(NDS)-0833, 2021). A site's number counts its element's sites in the structure's order.", "Spin–orbit coupling is left out, which can move the gradients at and beside Sn. In our tests it moved some heavy elements' by next to nothing, and Bi's in Bi₂Se₃ by over half."], "caution": "Some of these results are doubtful; see the notes after them.", "values": {"sites": {"Li1": {"Vzz_1e21_V_per_m2": -0.03}, "Li2": {"Vzz_1e21_V_per_m2": 0.02}, "Sn1": {"Vzz_1e21_V_per_m2": 2.49, "asymmetry": 0.0}, "Sn2": {"Vzz_1e21_V_per_m2": -15.5, "asymmetry": 0.18}}}, "structure": {"origin_choice": 2, "cell": {"a": 4.436, "c": 25.726}, "sites": [["Li", "4a", 0, 0.75, 0.125], ["Li", "8e", 0, 0.25, 0.0374], ["Sn", "4b", 0, 0.25, 0.375], ["Sn", "8e", 0, 0.25, 0.204]], "relaxed_in": "r²SCAN", "starting_structure": "a calculated one from the Materials Project"}, "ground_state": {"method": "r²SCAN", "program": "dft", "energy_above_hull_meV_per_atom": 0, "magnetic_order": "none"}, "notes_on_the_results": {"notes": ["At Sn1 and Sn2, a coarser mesh of k-points may change the gradient by up to a quarter, or by 0.04 × 10²¹ V/m² where it is small.", "At Li1 the asymmetry comes out as 0.00, with Vzz along c, and 7Li's coupling and highest NQR line as 0.033 and 0.016 MHz. Only Vzz is given as a value, and it shows only that the gradient is near zero, since in a metal so small a one may be mostly the k-mesh's noise.", "At Li2 the asymmetry comes out as 0.31, with Vzz along c, and 7Li's coupling and highest NQR line as 0.017 and 0.009 MHz. Only Vzz is given as a value, and it shows only that the gradient is near zero, since in a metal so small a one may be mostly the k-mesh's noise."]}, "run_times": {"this_property": ["r²SCAN single point with electric field gradients (12 atoms, 800 k-points): 8 s on 16 vCPUs (AMD EPYC).", "r²SCAN single point with electric field gradients (12 atoms, 400 k-points): 17 s on 4 vCPUs (AMD EPYC).", "Together these used 3.3 vCPU-minutes."]}}